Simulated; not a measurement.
{"formula": "Ba4GaSi3", "space_group": "Pmm2", "property": "magnetic moments under pressure", "method": {"name": "r²SCAN, from cells of slightly less and more volume with the shape and atoms relaxed, at 0 K", "program": "dft", "known_error": "In our tests of r²SCAN on three strongly magnetic metals, the net moment's fall with pressure was within 12% of the measured one in two of them, but three times too small in YFe₂, and in 29 crystals whose d ln m/d ln V was 1 or more, another meta-GGA found no magnetic order in half, and typically differed by a factor of two in the rest."}, "caution": "The crystal's structure or ground state is in some doubt; see the notes after the results.", "structure": {"cell": {"a": 4.218, "b": 5.03, "c": 12.323}, "sites": [["Ba", "1a", 0, 0, 0], ["Ba", "1b", 0, 0.5, 0.4888], ["Ba", "1c", 0.5, 0, 0.2715], ["Ba", "1d", 0.5, 0.5, 0.7741], ["Ga", "1a", 0, 0, 0.6896], ["Si", "1b", 0, 0.5, 0.1909], ["Si", "1c", 0.5, 0, 0.5721], ["Si", "1d", 0.5, 0.5, 0.0794]], "relaxed_in": "r²SCAN", "starting_structure": "a calculated one from the Alexandria database"}, "values": {"log_moment_slope_with_log_volume": -1.97, "hydrostatic_bulk_modulus_GPa": 30.7}, "ground_state": {"method": "r²SCAN", "program": "dft", "energy_above_hull_meV_per_atom": 14, "magnetic_order": "ferromagnetic", "kind_of_order_is_decided_in_this_method": false}, "notes_on_the_results": {"notes": ["With 2% less and more volume (steps of 0.02 in ln V), and the shape and atoms relaxed, in the same magnetic order, the pressure changes by +0.65 and −0.58 GPa, which is a bulk modulus of 30.7 GPa. Each 1% of volume changes a by 0.30%, b by 0.21% and c by 0.49%.", "The integral of the spin density's size, which is 0.06 μB per atom, changes by +3.81% when squeezed and by −4.06% when stretched, so d ln m/d ln V is −1.97. The net moment changes by +0.018 and −0.019 μB per formula unit.", "The remaining notes are on the crystal's structure and ground state.", "The magnetic order is undecided, since the lowest states are too close to rank with confidence. DFT often gives a metal weak moments that the real one lacks, so this one's may not be real."]}, "run_times": {"this_property": ["r²SCAN relaxation in a fixed cell, 8 runs (8 atoms, 336 k-points, spin-polarised): from 34 s (3 steps) to 54 s (4 steps) on 16 vCPUs (AMD EPYC), summing to 5.4 min."]}}